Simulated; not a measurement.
{"property": "adsorption energy", "adsorbate": "W(CO)6", "adsorbate_name": "hexacarbonyltungsten", "adsorbate_formula": "C6O6W", "surface": "bare Ru(0001)", "series": ["Adsorption of compounds of W on bare Ru(0001), changing the ligands", "Adsorption of W(CO)6 on the close-packed faces of bare metals, changing the metal", "Adsorption of W(CO)6 on the metals, nitrides and oxides that meet in selective deposition, changing the surface", "Adsorption of W(CO)6 on Ru(0001), changing how the surface is ended"], "definition": "The energy of the slab with one adsorbate, less those of the relaxed clean slab and the free adsorbate, so that a negative one means binding. It has no zero-point, thermal or spin–orbit term.", "method": "Plane-wave PAW DFT, with a dipole correction and Gaussian smearing of 0.2 eV, extrapolated to none. r²SCAN+rVV10 relaxed the slabs at a cutoff of 570 eV with a shifted 2×2 mesh, and their energies are single points with a shifted 3×3 mesh. rev-vdW-DF2 and vdW-DF2 each relaxed the lowest structure and its references again, with no search of its own (so a looser form may be lower in it) and with the slab scaled to its own lattice, at 510 eV (570 for vdW-DF2). The free adsorbate is in a box, at Γ with 0.01 eV of smearing, relaxed from a conformer that the learned potential OrbMol chose. The DFT code's cutoffs are the middle of a smooth edge, and its single points have its search for lower electronic states. The slab's runs have no spin, and that with the adsorbate was tested for a magnetic state.", "slab": "The slab was cut from the bulk crystal, with 4 atomic layers. The lowest 2 are held at the bulk's places. Its cell has 64 Ru, and one adsorbate on one side, which is 0.99 per nm².", "search": "The learned potential PET-MAD with D3 and another learned potential proposed poses from 240 starts and 64 further moves. DFT took a few steps in 13 trials, and went on to relax 4. The search was for the whole molecule, and didn't look for its reactions, whose products may lie much lower. Starts were put in contact, so a barrier may lie between the gas and a structure here.", "known_errors": "Against 16 measured energies of NH₃ and small organic molecules on Cu, Ag, Au and Pt, r²SCAN+rVV10 failed our check. It missed them by 0.22 eV on average (31% of their mean), always binding too strongly, and changes between like cases by 0.22 eV (42%). The other methods' errors in the energies were 11% in rev-vdW-DF2, 34% in vdW-DF2 and 55% in RPBE (4 cases). None of those adsorbates had W. Against the RPA on its own structures, on Cu, Ru, Mo and TiN, r²SCAN+rVV10 bound molecules more strongly by 0.42 eV on average (44%, in 38 cases), and atoms and radicals by 0.45 eV (12%, in 17). rev-vdW-DF2 did so by 21% and 13%. In 70 random cases, two searches that were at least as thorough as this one differed by over 0.05 eV in five (by up to 1.2 eV, or about 50%), and in a sixth only one of them found a minimum with the molecule whole. So a lower structure is missed in a few per cent or more. In 25 cases, 1.3 to 2 times the area moved the energy by 0.02 eV on average (1%), and 0.19 at most. On ten metallic faces two more held layers moved CO's and O's energies by 0.06 eV on average (2%), and by 0.13 at most.", "adsorption_energy_eV": {"r²SCAN+rVV10": -3.93, "rev-vdW-DF2": -3.36, "vdW-DF2": null}, "why_null": {"vdW-DF2": "It didn't keep this form in that functional. It is split into C5O5W (bonded to the surface's Ru) and CO (bonded to the surface's Ru). Within the adsorbate 1 W–C bond opened."}, "agreement": "The 2 functionals agree on the sign. They span 0.57 eV, or 15% of r²SCAN+rVV10's value.", "lower_product_from_another_start": {"about": "So in r²SCAN+rVV10 the whole adsorbate is at best metastable. The barrier to this wasn't calculated and may be high, and other products may lie lower.", "binding": "It is split into C5O5W (bonded to the surface's Ru) and CO (bonded to the surface's Ru). Within the adsorbate 1 W–C bond opened.", "energy_from_the_same_zero_eV": {"r²SCAN+rVV10": -4.45, "rev-vdW-DF2": -3.9, "vdW-DF2": -1.61}}, "log10_of_the_desorption_rate_per_s": {"about": "Only an estimate, which takes the binding energy for the barrier. Its prefactor of 1e16 per second is assumed, and could be off by two or three powers of ten. Each 0.1 eV of error in the energy is about another, and r²SCAN+rVV10 mostly binds too strongly, so the true rate is probably higher, and may lie outside the range. A reaction may come first.", "150 °C": {"r²SCAN+rVV10": -31, "range_over_the_functionals": [-31, -24]}, "300 °C": {"r²SCAN+rVV10": -19, "range_over_the_functionals": [-19, -14]}}, "in_r²SCAN+rVV10": {"geometry": {"about": "A bond here is a distance within 0.4 Å of the sum of two covalent radii, or 0.3 Å with H.", "binding": "Its W is bonded to 2 Ru of the surface; 1 of its C is bonded to 2 Ru of the surface; 2 of its C are each bonded to 3 Ru of the surface; 3 of its O are each bonded to 1 Ru of the surface.", "bonds_to_the_surface": {"adsorbate W (which had bonds to 6 C) to surface Ru": {"ang": [2.71, 2.75], "bond_index_ICOBI": [0.29, 0.25]}, "adsorbate C (which had bonds to 1 O and 1 W) to surface Ru": {"ang": [1.99, 2.01, 2.05, 2.1, 2.22, 2.28, 2.36, 2.6], "bond_index_ICOBI": [0.66, 0.66, 0.59, 0.51, 0.26, 0.21, 0.28, 0.07]}, "adsorbate O (which had bonds to 1 C) to surface Ru": {"ang": [2.17, 2.2, 2.29], "bond_index_ICOBI": [0.28, 0.26, 0.21]}}, "height_of_its_lowest_C_over_the_outermost_Ru_ang": 1.46, "its_most_changed_bonds_free_and_adsorbed_ang": {"W–C": [[2.048, 2.398], [2.048, 2.286], [2.048, 2.14], [2.048, 2.002]], "C–O": [[1.142, 1.254], [1.142, 1.238], [1.142, 1.215], [1.142, 1.137]]}, "largest_move_in_the_slab_but_for_H_ang": {"Ru": 0.13}, "shortest_distance_to_its_periodic_images_ang": 5.57}, "parts_of_the_energy_eV": {"straining_the_slab": 0.41, "straining_the_adsorbate": 3.85, "between_its_periodic_images_without_the_slab": -0.01, "joining_the_two_in_those_shapes": -8.18}, "rVV10's_term_within_the_whole_eV": -1.08, "bader_charges_e": {"net_on_the_adsorbate's_atoms": -1.33, "at_its_closest_bonds_before_and_after": {"adsorbate W (which had bonds to 6 C)": [1.63, 1.55], "adsorbate O (which had bonds to 1 C)": [-1.17, -1.12], "adsorbate C (which had bonds to 1 O and 1 W)": [0.9, 0.55], "surface Ru": [-0.06, -0.03]}}, "dipole_of_the_free_adsorbate_debye": 0.0, "work_function_clean_and_covered_eV": [5.15, 5.3], "d_band_centre_of_the_clean_site_from_the_fermi_level_eV": {"Ru": -1.59}, "structure": {"about": "In Å, from the slab's nearest atom, with z along the outward normal.", "cell_ang": [[10.788, 0.0, 0.0], [-5.394, 9.343, 0.0], [0.0, 0.0, 27.0]], "adsorbate": ["W -0.76 1.02 2.39", "C -1.64 -0.34 3.57", "O -2.15 -1.13 4.22", "C 0.29 -0.75 1.82", "O 0.88 -1.75 2.19", "C 0.87 1.19 3.55", "O 1.80 1.28 4.21", "C -2.89 1.37 1.62", "O -3.86 1.94 2.13", "C -1.50 2.37 3.74", "O -1.91 3.10 4.51", "C 0.00 3.10 1.47", "O 0.05 4.18 2.10"], "nearest_atoms_of_the_slab": ["Ru 0.00 0.00 0.00", "Ru -2.71 0.04 0.12", "Ru 1.34 2.35 0.10", "Ru -1.41 2.39 0.09", "Ru -0.04 4.78 0.01", "Ru -4.12 2.40 0.00", "Ru 1.31 -2.32 0.02", "Ru -1.43 -2.32 -0.03", "Ru 2.70 0.07 -0.03", "Ru -5.46 0.02 -0.01", "Ru 2.69 4.73 -0.02", "Ru -2.74 4.74 -0.02", "Ru -0.04 3.15 -2.07", "Ru -6.82 2.38 -0.02", "Ru -0.06 -4.64 -0.02", "Ru 1.31 7.07 -0.01", "Ru -1.39 7.06 -0.02", "Ru -4.07 0.81 -2.05"]}}, "as_the_other_functionals_relaxed_it": {"rev-vdW-DF2": {"lattice_longer_by_percent": 0.5, "binding": "Its W is bonded to 2 Ru of the surface; 1 of its C is bonded to 1 Ru of the surface; 2 of its C are each bonded to 3 Ru of the surface; 3 of its O are each bonded to 1 Ru of the surface.", "bond_from_its_W_to_Ru_ang": 2.72}}, "orbital_levels_from_the_vacuum_eV": {"about": "An empty level within 1.2 eV of the vacuum is left out.", "r²SCAN+rVV10": {"free_adsorbate": {"highest_filled": -6.6, "lowest_empty": -2.74}}}, "runs_below": "They are those on the slab with its adsorbate, and any that ran out of memory. The references' had like inputs, and are left out with their warnings. The first steps were stopped after six on purpose, which the DFT code can call a failure.", "run_times": ["relaxations with a learned potential, and not DFT (77 atoms): 13 s on one shared H100.", "search for poses with the learned potential PET-MAD-S 1.6.0 and D3 (77 atoms): 968 s on 16 vCPUs (AMD EPYC).", "r²SCAN+rVV10 first steps from several poses in the DFT code, 4 runs (77 atoms): 400 to 1,078 s each on 8 vCPUs (AMD EPYC, Intel Xeon).", "r²SCAN+rVV10 relaxation, 4 runs (77 atoms): 315 to 549 s each on 8 vCPUs (AMD EPYC).", "r²SCAN+rVV10 single point (77 atoms): 1,630 s on 16 vCPUs (AMD EPYC).", "r²SCAN+rVV10 single point (77 atoms): 574 s on 8 vCPUs (AMD EPYC).", "rev-vdW-DF2 relaxation, 2 runs (77 atoms): 168 to 222 s each on 8 vCPUs (AMD EPYC).", "rev-vdW-DF2 single point, 2 runs (77 atoms): 87 to 118 s each on 8 vCPUs (AMD EPYC).", "vdW-DF2 relaxation, 2 runs (77 atoms): 316 to 365 s each on 8 vCPUs (AMD EPYC, Intel Xeon).", "vdW-DF2 single point, 2 runs (77 atoms): 118 to 162 s each on 8 vCPUs (AMD EPYC)."]}